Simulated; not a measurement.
{"formula": "Sr19In8N7", "space_group": "Fm-3m", "property": "electric field gradients and quadrupole couplings", "method": {"name": "r²SCAN+rVV10", "program": "dft", "known_error": "In our tests on 74 crystals, 83 quadrupole couplings of various elements lay typically 10% from the measured ones, and within 25% four times in five, though small ones can be far off."}, "notes": ["The gradients are for atoms at rest. Vzz is the tensor's principal value of largest size. A coupling is the size of eQVzz/h, for the isotope's tabulated quadrupole moment Q (Stone, IAEA, INDC(NDS)-0833, 2021). A site's number counts its element's sites in the structure's order.", "Spin–orbit coupling is left out, which can move the gradients at and beside In. In our tests it moved some heavy elements' by next to nothing, and Bi's in Bi₂Se₃ by over half."], "structure": {"cell": {"a": 15.56}, "sites": [["Sr", "4a", 0, 0, 0], ["Sr", "24e", 0.3335, 0, 0], ["Sr", "48h", 0, 0.165, 0.165], ["In", "32f", 0.3213, 0.3213, 0.3213], ["N", "4b", 0.5, 0.5, 0.5], ["N", "24e", 0.174, 0, 0]], "relaxed_in": "r²SCAN+rVV10", "starting_structure": "a calculated one from the Materials Project"}, "values": {"sites": {"Sr1": {"Vzz_1e21_V_per_m2": 0.0}, "Sr2": {"Vzz_1e21_V_per_m2": -25.0, "asymmetry": 0.0, "isotope": "87Sr", "quadrupole_coupling_size_MHz": 184, "highest_NQR_line_MHz": 30.7}, "Sr3": {"Vzz_1e21_V_per_m2": 8.98, "asymmetry": 0.34, "isotope": "87Sr", "quadrupole_coupling_size_MHz": 66.3, "highest_NQR_line_MHz": 10.9}, "In": {"Vzz_1e21_V_per_m2": 3.63, "asymmetry": 0.0, "Vzz_axis": "along ⟨111⟩", "isotope": "115In", "quadrupole_coupling_size_MHz": 67.8, "highest_NQR_line_MHz": 11.3}, "N1": {"Vzz_1e21_V_per_m2": 0.0}, "N2": {"Vzz_1e21_V_per_m2": -1.22, "asymmetry": 0.0, "isotope": "14N", "quadrupole_coupling_size_MHz": 0.603, "highest_NQR_line_MHz": 0.452}}}, "ground_state": {"method": "r²SCAN+rVV10", "program": "dft", "energy_above_hull_meV_per_atom": 0, "magnetic_order": "none"}, "notes_on_the_results": {"notes": ["Among the atoms of In, Vzz lies along 4 different directions.", "By Löwdin's projections, In's p orbital along the axis of Vzz holds 0.71 electrons, and the two across it 0.79 each on average. These counts move charge from anions to cations, so they compare only between sites with like neighbours, and to about 0.03 electron. In our tests an imbalance of under 0.2 electron followed the gradient poorly.", "At Sr2, Sr3 and N2, a coarser mesh of k-points may change the gradient by up to a quarter, or by 0.04 × 10²¹ V/m² where it is small."]}, "run_times": {"this_property": ["r²SCAN+rVV10 single point with electric field gradients, 2 runs (34 atoms): 25 s (5×5×5 k-mesh) and 36 s (4×4×4 k-mesh) on 16 vCPUs (AMD EPYC).", "r²SCAN+rVV10 single point (34 atoms, 5×5×5 k-mesh): 36 s on 16 vCPUs (AMD EPYC).", "Together these used 26 vCPU-minutes."]}}